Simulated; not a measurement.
{"pair": "S–Hg", "atomic_numbers": [16, 80], "series": ["Short-range repulsion between S and another atom", "Short-range repulsion between Hg and another atom"], "about": "The energy of two neutral atoms as they're pushed together, over that of the separate atoms in the same method. It sets how an ion scatters and slows in plasma etching, sputtering and implantation. Each value is that of the lowest electronic state found with the nuclei at rest. A real collision can be too fast to stay in that state, and can eject electrons, and in a solid the neighbours change the last few eV.", "method": "All-electron calculations in PySCF, spin-unrestricted, with scalar relativity (spin-free X2C), Gaussian nuclei, density fitting and no spin–orbit coupling. The basis is Dyall's uncontracted all-electron triple-zeta one, to which we added even-tempered diffuse functions, and d and f functions in its gaps. It has no counterpoise correction. Of the functionals, r²SCAN is the main one, and only ωB97M-V has a term for dispersion.", "search": "At each distance r²SCAN searched the spins and the numbers of filled σ, π, δ and φ orbitals, in the like double-zeta basis, with real orbitals and the symmetry C2v. It moved one electron at a time, tried the neighbouring distances' configurations and orbitals, and tried opposite spins on the two atoms. The other methods ranked up to twelve of its configurations within 2 eV of its lowest, in that basis. Its own lowest few and each of theirs were then run in the triple-zeta basis, where each method gives its lowest. They all start from r²SCAN's orbitals, so they can miss a state that it puts higher or lacks, as where Hartree–Fock would part the two spins further, or slide into another of the same symmetry. No solution's stability was tested, so one may be a saddle point, and too high. For each free atom, up to eight within 2 eV were run in every method. A d-block atom was also run from every high-spin filling of its s and d orbitals, and of their hybrids. Under about 100 eV, Hartree–Fock then made a like search of its own for the pair, and gives the lower of its two results. MP2 and CCSD(T) weren't run on that search's states.", "correlated_methods": "CCSD(T) is unrestricted MP2 in the triple-zeta basis, plus the difference between CCSD(T) and MP2 in the double-zeta one, without its highest empty orbitals. For the pair it's the lowest over the configurations that are lowest in r²SCAN, ωB97M-V or MP2. A run with an amplitude over 0.6 has broken down, and isn't counted, for the pair or for an atom. CCSD(T) also needs the same Hartree–Fock determinant in both bases. So under 100 eV it isn't given where a jump in the difference between their MP2 correlation energies suggests otherwise, as at about 0.2% of points. MP2 and CCSD(T) correlate the outer 18 of the 96 electrons, and are given only at distances where a gap still lies between those and the rest. In MP2 tests of four heavy pairs that freeze shallow shells, that raised the repulsion by up to 4% at 20 to 110 eV, and by up to 16% at a few eV.", "formulas": "ZBL, Kr–C and Molière aren't calculations of this pair. They're the general screened Coulomb formulas that simulators of sputtering and implantation use, with the last two on Firsov's screening length, as in SDTrimSP's manual (Mutzke et al., report IPP 2019-02).", "numerical_checks": "A sample of 89 pairs was searched again, about twice as widely. Atoms with open d shells are the hardest to search, and there is one such atom in 39 of those pairs, and two in 14. Of the sample's 1845 distances, the second search was over 0.05 eV lower at 5 (at worst by 0.08 eV, for Mg–La at 2.2 Å, or 4% of its energy of 2.11 eV), and the first at 4 (at worst by 0.12 eV, for Br–Zr at 2 Å, or 7.1% of its energy of -1.67 eV). At 24 test geometries of 12 pairs, a much finer grid, exact integrals on the same density, and dropping fewer nearly dependent functions each moved r²SCAN's repulsion by at most 0.004 eV, and at most 0.7%.", "lab_check": "This sort of pair hasn't been checked against measurements, which we have only for pairs of noble gases. Pairs of noble gases missed our check against 26 curves of 14 pairs, which were fitted to the scattering of fast beams between 1954 and 1974, and mostly come from one review (Leonas, Sov. Phys. Usp. 15, 266 (1973)). At the middles of those curves, from 0.4 to 78 eV, r²SCAN's closest approach is off by a mean 5.4% (the mark was 5%, the signed mean is +3.7% and the worst 13%), CCSD(T)'s by 5.4% and the ZBL formula's by 9.7%. In its changes between pairs, of a mean 0.61 Å, r²SCAN is off by 21% (the mark was a third), with the right sign in 219 of the 222 over 0.1 Å.", "doubts": ["Some of these results are doubtful; see the notes after them."], "free_atoms_in_r²SCAN": {"S": {"spin": 2, "highest_filled_level_eV": -6.39}, "Hg": {"spin": 0, "highest_filled_level_eV": -7.01}}, "energies_eV": [{"distance_Å": 0.3, "r²SCAN": 7521.4, "LDA": 7504.4, "PBE0": 7517.5, "ωB97M-V": 7520.7, "Hartree–Fock": 7527.8, "ZBL": 8078.9, "Kr–C": 7495.0, "Molière": 7945.8}, {"distance_Å": 0.35, "r²SCAN": 5068.4, "LDA": 5053.4, "PBE0": 5065.2, "ωB97M-V": 5068.1, "Hartree–Fock": 5074.8, "ZBL": 5429.0, "Kr–C": 5018.4, "Molière": 5564.3}, {"distance_Å": 0.4, "r²SCAN": 3526.3, "LDA": 3513.4, "PBE0": 3523.7, "ωB97M-V": 3526.1, "Hartree–Fock": 3532.2, "ZBL": 3775.0, "Kr–C": 3469.4, "Molière": 4018.6}, {"distance_Å": 0.45, "r²SCAN": 2504.6, "LDA": 2493.7, "PBE0": 2502.6, "ωB97M-V": 2504.4, "Hartree–Fock": 2509.4, "MP2": 2507.2, "CCSD(T)": 2507.8, "ZBL": 2697.7, "Kr–C": 2461.2, "Molière": 2966.8}, {"distance_Å": 0.5, "r²SCAN": 1818.5, "LDA": 1809.2, "PBE0": 1817.1, "ωB97M-V": 1818.5, "Hartree–Fock": 1823.0, "MP2": 1820.6, "CCSD(T)": 1821.2, "ZBL": 1971.3, "Kr–C": 1783.7, "Molière": 2225.9}, {"distance_Å": 0.6, "r²SCAN": 1024.3, "LDA": 1016.9, "PBE0": 1023.5, "ωB97M-V": 1024.6, "Hartree–Fock": 1029.0, "MP2": 1026.6, "CCSD(T)": 1027.0, "ZBL": 1109.0, "Kr–C": 986.4, "Molière": 1296.5}, {"distance_Å": 0.7, "r²SCAN": 613.1, "LDA": 607.2, "PBE0": 612.7, "ωB97M-V": 613.4, "Hartree–Fock": 617.6, "MP2": 615.3, "CCSD(T)": 615.9, "ZBL": 657.5, "Kr–C": 575.0, "Molière": 779.4}, {"distance_Å": 0.8, "r²SCAN": 370.3, "LDA": 365.6, "PBE0": 370.0, "ωB97M-V": 370.5, "Hartree–Fock": 374.5, "MP2": 371.5, "CCSD(T)": 372.3, "ZBL": 405.3, "Kr–C": 348.5, "Molière": 478.8}, {"distance_Å": 0.9, "r²SCAN": 225.7, "LDA": 222.0, "PBE0": 225.6, "ωB97M-V": 225.9, "Hartree–Fock": 229.1, "MP2": 226.1, "CCSD(T)": 226.9, "ZBL": 257.5, "Kr–C": 217.3, "Molière": 299.0}, {"distance_Å": 1.0, "r²SCAN": 140.3, "LDA": 137.3, "PBE0": 140.3, "ωB97M-V": 140.5, "Hartree–Fock": 143.3, "MP2": 140.1, "CCSD(T)": 141.0, "ZBL": 167.8, "Kr–C": 138.5, "Molière": 189.0}, {"distance_Å": 1.1, "r²SCAN": 88.94, "LDA": 86.44, "PBE0": 89.02, "ωB97M-V": 89.13, "Hartree–Fock": 91.84, "MP2": 88.53, "CCSD(T)": 89.47, "ZBL": 111.7, "Kr–C": 89.67, "Molière": 120.7}, {"distance_Å": 1.2, "r²SCAN": 57.07, "LDA": 54.89, "PBE0": 57.18, "ωB97M-V": 57.26, "Hartree–Fock": 59.95, "MP2": 56.57, "CCSD(T)": 57.52, "ZBL": 75.82, "Kr–C": 58.79, "Molière": 77.75}, {"distance_Å": 1.3, "r²SCAN": 36.62, "LDA": 34.71, "PBE0": 36.77, "ωB97M-V": 36.82, "Hartree–Fock": 39.49, "MP2": 36.17, "CCSD(T)": 37.09, "ZBL": 52.36, "Kr–C": 38.92, "Molière": 50.42}, {"distance_Å": 1.4, "r²SCAN": 23.21, "LDA": 21.52, "PBE0": 23.37, "ωB97M-V": 23.41, "Hartree–Fock": 26.02, "MP2": 22.85, "CCSD(T)": 23.7, "ZBL": 36.74, "Kr–C": 25.97, "Molière": 32.89}, {"distance_Å": 1.5, "r²SCAN": 14.34, "LDA": 12.84, "PBE0": 14.51, "ωB97M-V": 14.54, "Hartree–Fock": 17.04, "MP2": 14.09, "CCSD(T)": 14.84, "ZBL": 26.16, "Kr–C": 17.43, "Molière": 21.57}, {"distance_Å": 1.6, "r²SCAN": 8.492, "LDA": 7.162, "PBE0": 8.67, "ωB97M-V": 8.682, "Hartree–Fock": 11.05, "MP2": 8.352, "CCSD(T)": 8.988, "ZBL": 18.88, "Kr–C": 11.77, "Molière": 14.21}, {"distance_Å": 1.8, "r²SCAN": 2.299, "LDA": 1.22, "PBE0": 2.458, "ωB97M-V": 2.442, "Hartree–Fock": 4.53, "MP2": 2.305, "CCSD(T)": 2.743, "ZBL": 10.18, "Kr–C": 5.428, "Molière": 6.233}, {"distance_Å": 2.0, "r²SCAN": 0.017, "LDA": -0.9, "PBE0": 0.141, "ωB97M-V": 0.095, "Hartree–Fock": 1.911, "MP2": 0.092, "CCSD(T)": 0.374, "ZBL": 5.715, "Kr–C": 2.537, "Molière": 2.769}, {"distance_Å": 2.2, "r²SCAN": -0.529, "LDA": -1.341, "PBE0": -0.441, "ωB97M-V": -0.516, "Hartree–Fock": 0.592, "MP2": -0.428, "CCSD(T)": -0.261, "ZBL": 3.308, "Kr–C": 1.199, "Molière": 1.243}, {"distance_Å": 2.4, "r²SCAN": -0.603, "LDA": -1.106, "PBE0": -0.464, "ωB97M-V": -0.45, "Hartree–Fock": 0.164, "MP2": -0.251, "CCSD(T)": -0.183, "ZBL": 1.961, "Kr–C": 0.571, "Molière": 0.562}], "closest_approach": {"about": "The turning point of a head-on collision with that energy in the centre-of-mass frame, by interpolating each method's energies.", "values": [{"energy_eV": 1, "distance_Å": {"r²SCAN": 1.883, "LDA": 1.813, "PBE0": 1.894, "ωB97M-V": 1.892, "Hartree–Fock": 2.114, "MP2": 1.886, "CCSD(T)": 1.919, "ZBL": 2.668, "Kr–C": 2.249, "Molière": 2.255}, "formulas'_errors_in_%_of_r²SCAN's_distance": {"ZBL": 41.7, "Kr–C": 19.5, "Molière": 19.8}, "of_the_methods_but_Hartree–Fock": {"spread_in_%_of_r²SCAN's_distance": 5.6, "against_ZBL": "all stop the atoms closer together"}}, {"energy_eV": 3, "distance_Å": {"r²SCAN": 1.765, "LDA": 1.716, "PBE0": 1.773, "ωB97M-V": 1.772, "Hartree–Fock": 1.899, "MP2": 1.764, "CCSD(T)": 1.787, "ZBL": 2.237, "Kr–C": 1.956, "Molière": 1.98}, "formulas'_errors_in_%_of_r²SCAN's_distance": {"ZBL": 26.8, "Kr–C": 10.8, "Molière": 12.2}, "of_the_methods_but_Hartree–Fock": {"spread_in_%_of_r²SCAN's_distance": 4.0, "against_ZBL": "all stop the atoms closer together"}}, {"energy_eV": 10, "distance_Å": {"r²SCAN": 1.57, "LDA": 1.545, "PBE0": 1.574, "ωB97M-V": 1.574, "Hartree–Fock": 1.622, "MP2": 1.567, "CCSD(T)": 1.58, "ZBL": 1.806, "Kr–C": 1.642, "Molière": 1.685}, "formulas'_errors_in_%_of_r²SCAN's_distance": {"ZBL": 15.0, "Kr–C": 4.6, "Molière": 7.3}, "of_the_methods_but_Hartree–Fock": {"spread_in_%_of_r²SCAN's_distance": 2.2, "against_ZBL": "all stop the atoms closer together"}}, {"energy_eV": 30, "distance_Å": {"r²SCAN": 1.344, "LDA": 1.331, "PBE0": 1.345, "ωB97M-V": 1.346, "Hartree–Fock": 1.366, "MP2": 1.341, "CCSD(T)": 1.348, "ZBL": 1.459, "Kr–C": 1.364, "Molière": 1.422}, "formulas'_errors_in_%_of_r²SCAN's_distance": {"ZBL": 8.6, "Kr–C": 1.5, "Molière": 5.8}, "of_the_methods_but_Hartree–Fock": {"spread_in_%_of_r²SCAN's_distance": 1.2, "against_ZBL": "all stop the atoms closer together"}}, {"energy_eV": 100, "distance_Å": {"r²SCAN": 1.074, "LDA": 1.068, "PBE0": 1.074, "ωB97M-V": 1.074, "Hartree–Fock": 1.081, "MP2": 1.073, "CCSD(T)": 1.075, "ZBL": 1.128, "Kr–C": 1.075, "Molière": 1.143}, "formulas'_errors_in_%_of_r²SCAN's_distance": {"ZBL": 5.0, "Kr–C": 0.1, "Molière": 6.4}, "of_the_methods_but_Hartree–Fock": {"spread_in_%_of_r²SCAN's_distance": 0.7, "against_ZBL": "all stop the atoms closer together"}}, {"energy_eV": 300, "distance_Å": {"r²SCAN": 0.842, "LDA": 0.839, "PBE0": 0.842, "ωB97M-V": 0.842, "Hartree–Fock": 0.845, "MP2": 0.843, "CCSD(T)": 0.843, "ZBL": 0.866, "Kr–C": 0.831, "Molière": 0.899}, "formulas'_errors_in_%_of_r²SCAN's_distance": {"ZBL": 2.8, "Kr–C": -1.3, "Molière": 6.8}, "of_the_methods_but_Hartree–Fock": {"spread_in_%_of_r²SCAN's_distance": 0.5, "against_ZBL": "all stop the atoms closer together"}}, {"energy_eV": 1000, "distance_Å": {"r²SCAN": 0.604, "LDA": 0.603, "PBE0": 0.604, "ωB97M-V": 0.605, "Hartree–Fock": 0.605, "MP2": 0.605, "CCSD(T)": 0.605, "ZBL": 0.619, "Kr–C": 0.598, "Molière": 0.65}, "formulas'_errors_in_%_of_r²SCAN's_distance": {"ZBL": 2.4, "Kr–C": -1.1, "Molière": 7.6}, "of_the_methods_but_Hartree–Fock": {"spread_in_%_of_r²SCAN's_distance": 0.3, "against_ZBL": "all stop the atoms closer together"}}, {"energy_eV": 3000, "distance_Å": {"r²SCAN": 0.4232, "LDA": 0.4227, "PBE0": 0.4231, "ωB97M-V": 0.4232, "Hartree–Fock": 0.4235, "ZBL": 0.4338, "Kr–C": 0.4208, "Molière": 0.4481}, "formulas'_errors_in_%_of_r²SCAN's_distance": {"ZBL": 2.5, "Kr–C": -0.6, "Molière": 5.9}, "of_the_methods_but_Hartree–Fock": {"spread_in_%_of_r²SCAN's_distance": 0.1, "against_ZBL": "all stop the atoms closer together"}}]}, "momentum_transfer_cross_section": {"about": "The classical scattering integral of 1 − cos θ over the impact area, at that energy in the centre-of-mass frame, by our own quadrature. A calculated curve counts only where it's positive, so the pair's attraction is left out. The nuclear stopping is the energy that the moving atom loses to one at rest, integrated over the impact area, and so is that area times half its loss in a head-on collision. It's for the elements' mean masses, and leaves out electronic stopping.", "values": [{"energy_eV": 100, "area_Å²": {"r²SCAN": 4.2, "LDA": 4.15, "PBE0": 4.2, "ωB97M-V": 4.21, "Hartree–Fock": 4.25, "MP2": 4.19, "CCSD(T)": 4.21, "ZBL": 4.67, "Kr–C": 4.2, "Molière": 4.69}, "formulas'_errors_in_%_of_r²SCAN's_area": {"ZBL": 11.1, "Kr–C": 0.0, "Molière": 11.5}, "nuclear_stopping": {"S on Hg": {"energy_in_the_laboratory_eV": 116, "eV_Å²": {"r²SCAN": 116.0, "ZBL": 129.0}}, "Hg on S": {"energy_in_the_laboratory_eV": 726, "eV_Å²": {"r²SCAN": 725.0, "ZBL": 805.0}}}}, {"energy_eV": 300, "area_Å²": {"r²SCAN": 2.64, "LDA": 2.62, "PBE0": 2.64, "ωB97M-V": 2.64, "Hartree–Fock": 2.65, "MP2": 2.64, "CCSD(T)": 2.65, "ZBL": 2.82, "Kr–C": 2.59, "Molière": 3.0}, "formulas'_errors_in_%_of_r²SCAN's_area": {"ZBL": 6.7, "Kr–C": -1.8, "Molière": 13.5}, "nuclear_stopping": {"S on Hg": {"energy_in_the_laboratory_eV": 348, "eV_Å²": {"r²SCAN": 218.0, "ZBL": 233.0}}, "Hg on S": {"energy_in_the_laboratory_eV": 2177, "eV_Å²": {"r²SCAN": 1370.0, "ZBL": 1460.0}}}}, {"energy_eV": 1000, "area_Å²": {"r²SCAN": 1.44, "LDA": 1.44, "PBE0": 1.44, "ωB97M-V": 1.44, "Hartree–Fock": 1.45, "MP2": 1.44, "CCSD(T)": 1.45, "ZBL": 1.5, "Kr–C": 1.39, "Molière": 1.65}, "formulas'_errors_in_%_of_r²SCAN's_area": {"ZBL": 4.0, "Kr–C": -3.4, "Molière": 14.6}, "nuclear_stopping": {"S on Hg": {"energy_in_the_laboratory_eV": 1160, "eV_Å²": {"r²SCAN": 397.0, "ZBL": 413.0}}, "Hg on S": {"energy_in_the_laboratory_eV": 7257, "eV_Å²": {"r²SCAN": 2490.0, "ZBL": 2590.0}}}}, {"energy_eV": 3000, "area_Å²": {"r²SCAN": 0.733, "LDA": 0.731, "PBE0": 0.733, "ωB97M-V": 0.733, "Hartree–Fock": 0.734, "ZBL": 0.769, "Kr–C": 0.721, "Molière": 0.841}, "formulas'_errors_in_%_of_r²SCAN's_area": {"ZBL": 4.9, "Kr–C": -1.7, "Molière": 14.7}, "nuclear_stopping": {"S on Hg": {"energy_in_the_laboratory_eV": 3479, "eV_Å²": {"r²SCAN": 606.0, "ZBL": 636.0}}, "Hg on S": {"energy_in_the_laboratory_eV": 21770, "eV_Å²": {"r²SCAN": 3790.0, "ZBL": 3980.0}}}}]}, "electronic_states": {"about": "In r²SCAN. The screening is the energy as a share of the bare nuclei's repulsion. The spin is the excess of electrons with one spin over those with the other, or 2S. Where S² is well over S(S + 1), the determinant mixes several spin states, and its spin needn't be the true ground state's. Other methods' spins are given where their lowest configuration's differs. A dipole is positive if the second atom's end is. The next configuration's energy is over the lowest's, and is given only where one that was run lies within 1 eV. It has to differ in its numbers of σ, π, δ or φ electrons, or of doubly filled orbitals.", "values": [{"distance_Å": 0.3, "screening": 0.122, "electrons": "36 σ, 40 π, 16 δ, 4 φ", "spin": 0, "S²": 0.0, "highest_filled_level_eV": -3.69, "dipole_D": 4.54, "next_configuration_eV": 0.64, "starts_tried": 11}, {"distance_Å": 0.35, "screening": 0.0962, "electrons": "36 σ, 40 π, 16 δ, 4 φ", "spin": 0, "S²": 0.0, "highest_filled_level_eV": -3.35, "dipole_D": 4.88, "next_configuration_eV": 0.41, "starts_tried": 12}, {"distance_Å": 0.4, "screening": 0.0765, "electrons": "36 σ, 40 π, 16 δ, 4 φ", "spin": 0, "S²": 0.0, "highest_filled_level_eV": -3.03, "dipole_D": 5.07, "next_configuration_eV": 0.3, "starts_tried": 12}, {"distance_Å": 0.45, "screening": 0.0611, "electrons": "36 σ, 40 π, 16 δ, 4 φ", "spin": 0, "S²": 0.0, "highest_filled_level_eV": -2.81, "dipole_D": 4.93, "next_configuration_eV": 0.4, "starts_tried": 12}, {"distance_Å": 0.5, "screening": 0.0493, "electrons": "36 σ, 40 π, 16 δ, 4 φ", "spin": 0, "S²": 0.0, "highest_filled_level_eV": -2.63, "dipole_D": 4.41, "spin_in_other_methods": {"Hartree–Fock": 2}, "next_configuration_eV": 0.41, "starts_tried": 12}, {"distance_Å": 0.6, "screening": 0.0333, "electrons": "36 σ, 40 π, 16 δ, 4 φ", "spin": 0, "S²": 0.3, "highest_filled_level_eV": -2.57, "dipole_D": 2.51, "spin_in_other_methods": {"Hartree–Fock": 2}, "next_configuration_eV": 0.48, "starts_tried": 8}, {"distance_Å": 0.7, "screening": 0.0233, "electrons": "36 σ, 40 π, 16 δ, 4 φ", "spin": 0, "S²": 0.32, "highest_filled_level_eV": -2.82, "dipole_D": -1.77, "spin_in_other_methods": {"Hartree–Fock": 2}, "next_configuration_eV": 0.14, "starts_tried": 8}, {"distance_Å": 0.8, "screening": 0.0161, "electrons": "36 σ, 40 π, 16 δ, 4 φ", "spin": 0, "S²": 0.0, "highest_filled_level_eV": -5.6, "dipole_D": -1.3, "starts_tried": 5}, {"distance_Å": 0.9, "screening": 0.011, "electrons": "36 σ, 40 π, 16 δ, 4 φ", "spin": 0, "S²": 0.0, "highest_filled_level_eV": -7.32, "dipole_D": 0.21, "starts_tried": 5}, {"distance_Å": 1.0, "screening": 0.00761, "electrons": "36 σ, 40 π, 16 δ, 4 φ", "spin": 0, "S²": 0.0, "highest_filled_level_eV": -6.95, "dipole_D": 0.93, "starts_tried": 5}, {"distance_Å": 1.1, "screening": 0.00531, "electrons": "36 σ, 40 π, 16 δ, 4 φ", "spin": 0, "S²": 0.0, "highest_filled_level_eV": -6.61, "dipole_D": 1.35, "starts_tried": 5}, {"distance_Å": 1.2, "screening": 0.00372, "electrons": "36 σ, 40 π, 16 δ, 4 φ", "spin": 0, "S²": 0.0, "highest_filled_level_eV": -6.4, "dipole_D": 1.65, "starts_tried": 6}, {"distance_Å": 1.3, "screening": 0.00258, "electrons": "36 σ, 40 π, 16 δ, 4 φ", "spin": 0, "S²": 0.0, "highest_filled_level_eV": -6.28, "dipole_D": 1.92, "starts_tried": 7}, {"distance_Å": 1.4, "screening": 0.00176, "electrons": "36 σ, 40 π, 16 δ, 4 φ", "spin": 0, "S²": 0.0, "highest_filled_level_eV": -6.21, "dipole_D": 2.2, "starts_tried": 7}, {"distance_Å": 1.5, "screening": 0.00117, "electrons": "36 σ, 40 π, 16 δ, 4 φ", "spin": 0, "S²": 0.0, "highest_filled_level_eV": -6.16, "dipole_D": 2.5, "starts_tried": 7}, {"distance_Å": 1.6, "screening": 0.000737, "electrons": "36 σ, 40 π, 16 δ, 4 φ", "spin": 0, "S²": 0.0, "highest_filled_level_eV": -6.13, "dipole_D": 2.82, "starts_tried": 7}, {"distance_Å": 1.8, "screening": 0.000225, "electrons": "36 σ, 40 π, 16 δ, 4 φ", "spin": 0, "S²": 0.0, "highest_filled_level_eV": -6.05, "dipole_D": 3.45, "starts_tried": 7}, {"distance_Å": 2.0, "screening": 1.79e-06, "electrons": "36 σ, 40 π, 16 δ, 4 φ", "spin": 0, "S²": 0.0, "highest_filled_level_eV": -5.92, "dipole_D": 4.0, "spin_in_other_methods": {"Hartree–Fock": 2}, "next_configuration_eV": 0.75, "starts_tried": 7}, {"distance_Å": 2.2, "screening": -6.31e-05, "electrons": "36 σ, 40 π, 16 δ, 4 φ", "spin": 0, "S²": 0.0, "highest_filled_level_eV": -5.78, "dipole_D": 4.42, "spin_in_other_methods": {"Hartree–Fock": 2}, "next_configuration_eV": 0.22, "starts_tried": 10}, {"distance_Å": 2.4, "screening": -7.85e-05, "electrons": "37 σ, 39 π, 16 δ, 4 φ", "spin": 2, "S²": 2.02, "highest_filled_level_eV": -5.93, "dipole_D": 1.4, "spin_in_other_methods": {"LDA": 0, "MP2": 0, "CCSD(T)": 0}, "next_configuration_eV": 0.24, "starts_tried": 12}]}, "convergence_with_the_basis": [{"distance_Å": 0.4, "r²SCAN_eV": {"double_zeta": 3555.3, "triple_zeta": 3526.3, "quadruple_zeta": 3522.1}, "triple_over_quadruple_in_%": 0.1}, {"distance_Å": 0.8, "r²SCAN_eV": {"double_zeta": 375.4, "triple_zeta": 370.3, "quadruple_zeta": 369.3}, "triple_over_quadruple_in_%": 0.3}, {"distance_Å": 1.4, "r²SCAN_eV": {"double_zeta": 24.09, "triple_zeta": 23.21, "quadruple_zeta": 23.1}, "triple_over_quadruple_in_%": 0.5}, {"distance_Å": 1.8, "r²SCAN_eV": {"double_zeta": 2.523, "triple_zeta": 2.299, "quadruple_zeta": 2.277}, "triple_over_quadruple_in_%": 1.0}], "against_VASP": {"about": "How close VASP's PAW files can come. These are other runs than those above: r²SCAN without spin and with Fermi smearing of 0.3 eV, for the pair and its atoms, so that both codes treat spin and occupations alike. The values are free energies. VASP had its PBE-made files, a cubic box of 11 Å and the stated cutoff. Its error is against PySCF with all electrons, and includes those of its frozen cores, its overlapping spheres, its cutoff and its box, and that of PySCF's basis. The box's reached 3.5% in tests with Cs, at 3 eV. VASP's error is given as a percentage only where the all-electron repulsion is over 3 eV. A null is a run that didn't converge or finish, as VASP's may not where its spheres overlap far.", "values": [{"distance_Å": 0.9, "all_electrons_eV": 225.3, "VASP_eV": {"S and Hg at 400 eV": 173.0, "S_h and Hg_sv_GW at 900 eV": 174.2}, "error_in_%": {"S and Hg at 400 eV": -23.2, "S_h and Hg_sv_GW at 900 eV": -22.7}}, {"distance_Å": 1.0, "all_electrons_eV": 139.9, "VASP_eV": {"S and Hg at 400 eV": 120.0, "S_h and Hg_sv_GW at 900 eV": 118.7}, "error_in_%": {"S and Hg at 400 eV": -14.2, "S_h and Hg_sv_GW at 900 eV": -15.2}}, {"distance_Å": 1.1, "all_electrons_eV": 88.56, "VASP_eV": {"S and Hg at 400 eV": 82.81, "S_h and Hg_sv_GW at 900 eV": 80.71}, "error_in_%": {"S and Hg at 400 eV": -6.5, "S_h and Hg_sv_GW at 900 eV": -8.9}}, {"distance_Å": 1.2, "all_electrons_eV": 56.68, "VASP_eV": {"S and Hg at 400 eV": 56.24, "S_h and Hg_sv_GW at 900 eV": 54.2}, "error_in_%": {"S and Hg at 400 eV": -0.8, "S_h and Hg_sv_GW at 900 eV": -4.4}}, {"distance_Å": 1.3, "all_electrons_eV": 36.23, "VASP_eV": {"S and Hg at 400 eV": 37.23, "S_h and Hg_sv_GW at 900 eV": 35.61}, "error_in_%": {"S and Hg at 400 eV": 2.7, "S_h and Hg_sv_GW at 900 eV": -1.7}}, {"distance_Å": 1.4, "all_electrons_eV": 22.82, "VASP_eV": {"S and Hg at 400 eV": 23.89, "S_h and Hg_sv_GW at 900 eV": 22.69}, "error_in_%": {"S and Hg at 400 eV": 4.7, "S_h and Hg_sv_GW at 900 eV": -0.6}}, {"distance_Å": 1.5, "all_electrons_eV": 13.94, "VASP_eV": {"S and Hg at 400 eV": 14.76, "S_h and Hg_sv_GW at 900 eV": 13.9}, "error_in_%": {"S and Hg at 400 eV": 5.8, "S_h and Hg_sv_GW at 900 eV": -0.3}}, {"distance_Å": 1.6, "all_electrons_eV": 8.086, "VASP_eV": {"S and Hg at 400 eV": 8.649, "S_h and Hg_sv_GW at 900 eV": 8.062}, "error_in_%": {"S and Hg at 400 eV": 7.0, "S_h and Hg_sv_GW at 900 eV": -0.3}}, {"distance_Å": 1.8, "all_electrons_eV": 1.855, "VASP_eV": {"S and Hg at 400 eV": 2.104, "S_h and Hg_sv_GW at 900 eV": 1.857}}, {"distance_Å": 2.0, "all_electrons_eV": -0.517, "VASP_eV": {"S and Hg at 400 eV": -0.401, "S_h and Hg_sv_GW at 900 eV": -0.497}}, {"distance_Å": 2.2, "all_electrons_eV": -1.215, "VASP_eV": {"S and Hg at 400 eV": -1.152, "S_h and Hg_sv_GW at 900 eV": -1.191}}]}, "notes_on_the_results": {"doubts": ["At 0.6 Å a coupled-cluster amplitude is over 0.25, so one determinant describes the pair poorly, and MP2 and CCSD(T) are less sure there."]}, "run_times": ["a free atom's levels in PySCF, in r²SCAN and then Hartree–Fock, to choose its frozen core, 2 runs (1 atoms): 3 to 8 s each on 16 vCPUs (AMD EPYC).", "all-electron runs of a free atom in PySCF: a search of its configurations in r²SCAN, and then LDA, PBE0, ωB97M-V, Hartree–Fock, MP2 and CCSD(T), 2 runs (1 atoms): 8 to 48 s each on 16 vCPUs (Intel Xeon).", "all-electron runs of the pair at each distance in PySCF: a search of its configurations in r²SCAN, and then LDA, PBE0, ωB97M-V, Hartree–Fock, MP2 and CCSD(T) (2 atoms): 1,766 s on 32 vCPUs (AMD EPYC).", "a search of the pair's configurations, in all-electron Hartree–Fock in PySCF (2 atoms): 892 s on 16 vCPUs (AMD EPYC).", "all-electron r²SCAN single points without spin in PySCF, of the pair and its atoms (2 atoms): 160 s on 16 vCPUs (AMD EPYC)."]}